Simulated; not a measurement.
{"formula": "C8H8Cl4N4Zn", "space_group": "Cmcm", "property": "electric field gradients and quadrupole couplings", "method": {"name": "r²SCAN+rVV10", "program": "dft", "known_error": "In our tests on 74 crystals, 83 quadrupole couplings of various elements lay typically 10% from the measured ones, and within 25% four times in five, though small ones can be far off."}, "notes": ["The gradients are for atoms at rest. Vzz is the tensor's principal value of largest size. A coupling is the size of eQVzz/h, for the isotope's tabulated quadrupole moment Q (Stone, IAEA, INDC(NDS)-0833, 2021). A site's number counts its element's sites in the structure's order.", "Our tests had no ²H, and no ¹⁴N in a molecule. Where water or a CH₃, NH₃ or NH₄ group turns, a measured coupling is an average, and can be far smaller.", "The remaining notes are on the crystal's structure and ground state.", "In a crystal of molecules, the gap in r²SCAN+rVV10 was typically 35 to 45% narrower than by G₀W₀ in our tests."], "structure": {"cell": {"a": 8.635, "b": 9.153, "c": 14.969}, "sites": [["Zn", "4c", 0, 0.2007, 0.25], ["C", "8e", 0.1703, 0, 0], ["C", "8f", 0, 0.2823, 0.6314], ["C", "16h", 0.082, 0.099, 0.5477], ["N", "16h", 0.1257, 0.2155, 0.6007], ["H", "8e", 0.2955, 0, 0], ["H", "8f", 0, 0.3785, 0.6728], ["H", "16h", 0.2365, 0.2404, 0.619], ["Cl", "8f", 0, 0.3358, 0.1211], ["Cl", "8g", 0.2153, 0.0628, 0.25]], "relaxed_in": "r²SCAN+rVV10", "starting_structure": "a measured one from the Crystallography Open Database"}, "values": {"sites": {"Zn": {"Vzz_1e21_V_per_m2": -1.75, "asymmetry": 0.16, "isotope": "67Zn", "quadrupole_coupling_size_MHz": 5.16, "highest_NQR_line_MHz": 1.54}, "C1": {"Vzz_1e21_V_per_m2": 1.74, "asymmetry": 0.47}, "C2": {"Vzz_1e21_V_per_m2": -2.99, "asymmetry": 0.61}, "C3": {"Vzz_1e21_V_per_m2": -2.36, "asymmetry": 0.36}, "N": {"Vzz_1e21_V_per_m2": -4.68, "asymmetry": 0.5, "isotope": "14N", "quadrupole_coupling_size_MHz": 2.31, "highest_NQR_line_MHz": 2.02}, "H1": {"Vzz_1e21_V_per_m2": 2.87, "asymmetry": 0.06, "isotope": "2H", "quadrupole_coupling_size_MHz": 0.198, "highest_NQR_line_MHz": 0.152}, "H2": {"Vzz_1e21_V_per_m2": 2.78, "asymmetry": 0.05, "isotope": "2H", "quadrupole_coupling_size_MHz": 0.192, "highest_NQR_line_MHz": 0.147}, "H3": {"Vzz_1e21_V_per_m2": 3.16, "asymmetry": 0.12, "isotope": "2H", "quadrupole_coupling_size_MHz": 0.218, "highest_NQR_line_MHz": 0.17}, "Cl1": {"Vzz_1e21_V_per_m2": 9.55, "asymmetry": 0.34, "Vzz_axis": "towards a neighbouring Zn", "isotope": "35Cl", "quadrupole_coupling_size_MHz": 18.9, "highest_NQR_line_MHz": 9.62}, "Cl2": {"Vzz_1e21_V_per_m2": 10.2, "asymmetry": 0.04, "Vzz_axis": "towards a neighbouring Zn", "isotope": "35Cl", "quadrupole_coupling_size_MHz": 20.1, "highest_NQR_line_MHz": 10.0}}}, "ground_state": {"method": "r²SCAN+rVV10", "program": "dft", "energy_above_hull_meV_per_atom": 122, "magnetic_order": "none"}, "notes_on_the_results": {"notes": ["By Löwdin's projections, Cl1's p orbital along the axis of Vzz holds 1.83 electrons, and the two across it 1.94 each on average; Cl2's p orbital along the axis of Vzz holds 1.81 electrons, and the two across it 1.96 each on average. These counts move charge from anions to cations, so they compare only between sites with like neighbours, and to about 0.03 electron. In our tests an imbalance of under 0.2 electron followed the gradient poorly."]}, "run_times": {"this_property": ["r²SCAN+rVV10 single point with electric field gradients (50 atoms, 72 k-points): 22 s on 16 vCPUs (Intel Xeon).", "r²SCAN+rVV10 single point (50 atoms, 72 k-points): 31 s on 16 vCPUs (Intel Xeon).", "Together these used 14 vCPU-minutes."]}}